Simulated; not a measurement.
{"formula": "HfSnO3", "space_group": "R-3", "property": "refractive index and optical absorption", "method": {"name": "r²SCAN+rVV10 by independent particles, moved to HSE06's gap, without excitons, local fields, phonons or spin–orbit coupling", "program": "dft", "known_error": "In our tests on 54 crystals with direct gaps over 1.2 eV, it missed the refractive index measured below the gap by 3% on average, while Abbe numbers were about a quarter too high, and absorption near the edge was often only half the measured."}, "notes": ["Local fields would lower the index and the absorption most for light polarised perpendicular to its layers. In our tests on four layered semiconductors, that index less the one within the layers was 0.2 to 0.6 too high, so a large birefringence may be half the real one, and a small one many times too small or of the wrong sign.", "The onsets share the error of HSE06's gap. In our tests on 31 oxides and halides of Zn, Cd, Ga, In, Ge, Sn or Sb, HSE06's gap was nearly always narrower than the measured one, by 0.55 eV on average.", "The remaining notes are on the crystal's structure and ground state.", "The gap in r²SCAN+rVV10 is typically 20 to 30% too narrow, by our tests."], "caution": "Some of these results are doubtful; see the notes after them.", "values": {"refractive_index_at_long_wavelengths": 2.1, "electronic_permittivity": 4.41, "refractive_index_at_589_nm": 2.18, "refractive_index_at_589_nm_by_polarisation": {"across c": 2.23, "along c": 2.08}, "birefringence_at_long_wavelengths": 0.132, "birefringence_at_589_nm": 0.154, "abbe_number": 17, "onset_of_direct_absorption_at_1_per_μm_eV": 4.11, "onset_above_band_gap_eV": 1.08, "onset_of_direct_absorption_at_10_per_μm_eV": 4.21, "direct_absorption_at_589_nm_per_μm": 0, "efficiency_of_an_ideal_solar_cell_0.5_μm_thick_by_direct_absorption_percent": 0.0}, "structure": {"cell": {"a": 5.376, "c": 20.384}, "sites": [["Hf", "6c", 0, 0, 0.1674], ["Sn", "6c", 0, 0, 0.3921], ["O", "18f", 0.0014, 0.3442, 0.5539]], "relaxed_in": "r²SCAN+rVV10", "starting_structure": "a calculated one from the Materials Project"}, "ground_state": {"method": "r²SCAN+rVV10", "program": "dft", "energy_above_hull_meV_per_atom": 149, "magnetic_order": "none"}, "notes_on_the_results": {"notes": ["Every transition is moved up by 0.59 eV, which makes the least direct gap 4.11 eV, as in HSE06. The band gap in HSE06 is 3.03 eV, and without phonons nothing is absorbed between the two.", "The transition across r²SCAN+rVV10's least direct gap, at Γ, is allowed: its Kane energy 2|p|²/m is 4.80 eV, as a mean over polarisations (7.2 across c and 0.00 along c). That is summed over the 2 transitions within about 0.03 eV of the lowest.", "Some polarisation reaches 1 per μm at 4.11 eV, and at 4.21 eV all of them do, a spread of 0.09 eV. By axis, it is first reached at 4.11 eV across c and 4.21 eV along c.", "Up to 11 eV, the mean ε₂, smoothed, has peaks of 5.7 at 4.4 eV and 5.8 at 7.2 eV.", "Sunlight (AM1.5G) offers 1.7 mA/cm² above the band gap of 3.03 eV, of which a film 500 nm thick on a mirror, with no reflection at its front, absorbs 0.0 by direct transitions. With only the radiative loss of a perfect absorber with that gap, a film's efficiency would be 0.0%. With so indirect a gap a real film also absorbs with a phonon's help, as silicon does, and could be far more efficient.", "Spin–orbit coupling, which is left out, narrows the least direct gap by 0.13 eV, and may move the onsets by as much.", "The remaining notes are on the crystal's structure and ground state.", "Learned potentials relaxed some other structures of this formula and put them higher, and DFT didn't calculate them, so one may still be lower."]}, "run_times": {"this_property": ["HSE06 single point with band energies (10 atoms, 81 k-points, bands at 4 k-points): 25 s on 16 vCPUs (AMD EPYC).", "r²SCAN+rVV10 single point with independent-particle optics, 2 runs (10 atoms, 108 k-points): 22 s (1 k-point for the optics, 30 empty bands) and 8.3 min (45 empty bands) on 4 vCPUs (AMD EPYC).", "Together these used 41 vCPU-minutes."]}}